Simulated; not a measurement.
{"formula": "Ti5Au", "space_group": "Cmmm", "property": "plasma frequency and Fermi velocity", "method": {"name": "r²SCAN", "program": "The DFT code and BoltzTraP2 26.3.1", "known_error": "In our tests on 28 metals, its plasma frequencies missed the measured ones by 13% in the median and were mostly too high, most of all in the magnets Fe and FeSn, at 1.7 and 2.6 times the measured."}, "notes": ["BoltzTraP2 interpolated the bands from 712 irreducible k-points. The sums over the Fermi surface are at 300 K, without spin–orbit coupling. The plasma frequency is Drude's, unscreened. All electrons are taken to have one mean free path λ, which isn't calculated. Correlations that make electrons heavier are left out.", "These are the figures of the magnetic order that is given, and can change much with that order.", "The remaining notes are on the crystal's structure and ground state.", "r²SCAN can give a metal moments that are too large, or that the real one lacks, and can choose the wrong order."], "structure": {"cell": {"a": 4.164, "b": 11.919, "c": 4.138}, "sites": [["Ti", "2a", 0, 0, 0], ["Ti", "4i", 0, 0.3263, 0], ["Ti", "4j", 0, 0.1669, 0.5], ["Au", "2c", 0.5, 0, 0.5]], "relaxed_in": "r²SCAN", "starting_structure": "a calculated one from the Alexandria database"}, "values": {"plasma_frequency_eV": 2.49, "rms_fermi_velocity_1e5_m_per_s": 2.66, "resistivity_times_mean_free_path_1e-16_ohm_m2": 22.8, "lowest_plasma_frequency_eV": 2.03, "highest_plasma_frequency_eV": 2.81, "resistivity_times_mean_free_path_along_best_axis_1e-16_ohm_m2": 19.2, "resistivity_times_mean_free_path_along_worst_axis_1e-16_ohm_m2": 33.0}, "ground_state": {"method": "r²SCAN", "program": "dft", "energy_above_hull_meV_per_atom": 69, "magnetic_order": "antiferromagnetic"}, "notes_on_the_results": {"notes": ["The plasma frequency is 2.81 eV along c, 2.56 along b and 2.03 along a, with a root mean square of 2.49. On their own k-mesh, these sums have 0.57 states per eV and atom at the Fermi level.", "The resistivity times λ is 19.2 × 10⁻¹⁶ Ω m² along c, 20.2 along b and 33.0 along a, with a harmonic mean of 22.8."]}, "run_times": {"this_property": ["r²SCAN single point with band energies, 5 runs (12 atoms, 420 k-points, spin-polarised): from 54 s (bands at 104 k-points) to 1.8 min (bands at 320 k-points) on 16 vCPUs (Intel Xeon), summing to 6.3 min.", "BoltzTraP2, band interpolation and Boltzmann transport, 3 runs (12 atoms, 20 bands): from 5 s (104 irreducible k-points) to 9 s (288 irreducible k-points) on 4 vCPUs (AMD EPYC), summing to 22 s.", "Together these used 1.7 vCPU-hours."]}}